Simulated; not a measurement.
{"formula": "RbZnBrCl2", "space_group": "P2_1/m", "property": "refractive index and optical absorption", "method": {"name": "r²SCAN+rVV10 by independent particles, moved to HSE06's gap, without excitons, local fields, phonons or spin–orbit coupling", "program": "dft", "known_error": "In our tests on 54 crystals with direct gaps over 1.2 eV, it missed the refractive index measured below the gap by 3% on average, while Abbe numbers were about a quarter too high, and absorption near the edge was often only half the measured."}, "notes": ["The onsets rest on HSE06's gap, which is too narrow in such halides, and leave out excitons, which lower a real edge and so take back part of that error. In our tests on five, that gap lay from 1.5 eV under the measured edge of absorption to 0.3 above it.", "The remaining notes are on the crystal's structure and ground state.", "The gap of a halide in r²SCAN+rVV10 is typically 25 to 35% too narrow, by our tests."], "structure": {"cell": {"a": 7.391, "b": 5.726, "c": 7.441, "beta": 104.02}, "sites": [["Rb", "2e", 0.1826, 0.25, 0.299], ["Zn", "2e", 0.4247, 0.25, 0.8419], ["Br", "2e", 0.0967, 0.25, 0.7652], ["Cl", "2e", 0.5724, 0.25, 0.142], ["Cl", "2e", 0.5928, 0.25, 0.6365]], "relaxed_in": "r²SCAN+rVV10", "starting_structure": "a calculated one from the Alexandria database"}, "values": {"refractive_index_at_long_wavelengths": 1.68, "electronic_permittivity": 2.82, "refractive_index_at_589_nm": 1.7, "refractive_index_at_589_nm_by_polarisation": {"along b": 1.68, "at 7° from c": 1.69, "nearly perpendicular to the bc plane": 1.74}, "birefringence_at_long_wavelengths": 0.052, "birefringence_at_589_nm": 0.057, "abbe_number": 40, "onset_of_direct_absorption_at_1_per_μm_eV": 5.62, "onset_above_band_gap_eV": 0.06, "onset_of_direct_absorption_at_10_per_μm_eV": 6.18, "direct_absorption_at_589_nm_per_μm": 0, "efficiency_of_an_ideal_solar_cell_0.5_μm_thick_by_direct_absorption_percent": 0.0}, "ground_state": {"method": "r²SCAN+rVV10", "program": "dft", "energy_above_hull_meV_per_atom": 32, "magnetic_order": "none"}, "notes_on_the_results": {"notes": ["Every transition is moved up by 0.85 eV, which makes the least direct gap 5.56 eV, as in HSE06. That is also its band gap.", "The transition across r²SCAN+rVV10's least direct gap, at Γ, is allowed: its Kane energy 2|p|²/m is 2.37 eV, as a mean over polarisations. Another strong transition lies only 0.09 eV higher, and isn't counted.", "Some polarisation reaches 1 per μm at 5.57 eV, and at 5.80 eV all of them do, a spread of 0.23 eV. The first polarisation lies at 41° from a and the last at 23° from c, 86° apart.", "Up to 13 eV, the mean ε₂, smoothed by 0.1 eV, has peaks of 4.1 at 8.8 eV and 3.5 at 10.3 eV."]}, "run_times": {"this_property": ["HSE06 single point with band energies (10 atoms, 18 k-points, bands at 6 k-points): 23 s on 16 vCPUs (Intel Xeon).", "r²SCAN+rVV10 single point with independent-particle optics (10 atoms, 54 k-points, 96 bands, k·p interpolation between the k-points): 75 s on 4 vCPUs (Intel Xeon).", "r²SCAN+rVV10 single point with independent-particle optics (10 atoms, 54 k-points, 1 k-point for the optics, 30 empty bands): 41 s on 4 vCPUs (Intel Xeon).", "Together these used 14 vCPU-minutes."]}}